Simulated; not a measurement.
{"formula": "MnRuIr6", "space_group": "P-6m2", "property": "Mössbauer parameters", "of": {"nucleus": "99Ru"}, "method": {"name": "r²SCAN", "program": "dft", "known_error": "In our tests its isomer shifts missed 11 measured ones by 0.06 mm/s on average, of a range of 1.9."}, "notes": ["The parameters are for atoms at rest. Velocities are for the γ ray of 89.4 keV. The coupling is eQVzz, for the excited level's tabulated quadrupole moment Q of +231 mb (Stone, IAEA, INDC(NDS)-0833, 2021).", "The hyperfine field rests on the calculated magnetic order, leaves out its orbital and dipolar parts, which can be as large, and isn't given as a value. In our tests on two oxides, with parallel spins, it was 0.9 and 2.9 times the measured one.", "The isomer shift is against Ru metal, from the density at the nucleus by a straight line that is fitted to the measured shifts of 11 sites. Four of those are complex ions, which we calculated in salts of our own choice. We haven't compared this nucleus's calculated couplings with measured ones.", "Spin–orbit coupling is left out, which can move the gradients at and beside Ir. In our tests it moved some heavy elements' by next to nothing, and Bi's in Bi₂Se₃ by over half.", "The gradients are those of the magnetic state, whose order, uneven filling of the orbitals or slight distortion can give a site a gradient or an asymmetry that the structure's symmetry forbids.", "The remaining notes are on the crystal's structure and ground state.", "r²SCAN can give a metal moments that are too large, or that the real one lacks, and can choose the wrong order."], "caution": "Some of these results are doubtful; see the notes after them.", "structure": {"cell": {"a": 5.45, "c": 4.354}, "sites": [["Mn", "1a", 0, 0, 0], ["Ru", "1d", "1/3", "2/3", 0.5], ["Ir", "3j", 0.4979, 0.5021, 0], ["Ir", "3k", 0.8332, 0.1668, 0.5]], "relaxed_in": "r²SCAN", "starting_structure": "a calculated one from the Open Quantum Materials Database"}, "values": {"sites": {"Ru": {"isomer_shift_mm_per_s": -0.14, "quadrupole_coupling_mm_per_s": 0.04, "Vzz_1e21_V_per_m2": 0.5, "asymmetry": 0.19, "Vzz_axis": "along c", "contact_hyperfine_field_T": null}}}, "ground_state": {"method": "r²SCAN", "program": "dft", "energy_above_hull_meV_per_atom": 19, "magnetic_order": "antiferromagnetic"}, "notes_on_the_results": {"notes": ["At Ru, a coarser mesh of k-points changes the quadrupole coupling by 0.01 mm/s.", "At Ru the calculation gives a contact hyperfine field of size 0.8 T.", "By Löwdin's projections, Ru's d orbitals hold 7.21 electrons, and dxy + dx²−y² − (dxz + dyz)/2 − dz² is +0.05, with z along the axis of Vzz. These counts move charge from anions to cations, so they compare only between sites with like neighbours, and to about 0.03 electron. A positive imbalance makes Vzz more positive, but uneven p orbitals, which aren't counted, often outweigh it.", "The remaining notes are on the crystal's structure and ground state.", "A non-collinear magnetic order, of which none was calculated, is likely to be lower."]}, "run_times": {"this_property": ["r²SCAN single point with electric field gradients, 2 runs (16 atoms, spin-polarised): 35 s (392 k-points) and 2.0 min (880 k-points) on 16 vCPUs (AMD EPYC).", "r²SCAN single point (16 atoms, 392 k-points, spin-polarised): 2.1 min on 16 vCPUs (Intel Xeon).", "Together these used 75 vCPU-minutes."]}}